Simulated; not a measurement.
{"formula": "La2SnBi", "space_group": "Cmcm", "property": "Mössbauer parameters", "of": {"nucleus": "119Sn"}, "method": {"name": "r²SCAN+rVV10", "program": "dft", "known_error": "In our tests its isomer shifts missed 27 measured ones by 0.12 mm/s on average, and its splittings were typically a quarter off, and too large for tin(II)."}, "notes": ["The parameters are for atoms at rest. Velocities are for the γ ray of 23.87 keV. The splitting has the sign of eQVzz, for the excited level's tabulated quadrupole moment Q of −132 mb (Stone, IAEA, INDC(NDS)-0833, 2021).", "The isomer shift is against CaSnO₃ or SnO₂, from the density at the nucleus by a straight line that is fitted to the measured shifts of 27 sites. How well it ranks similar crystals hasn't been tested.", "Spin–orbit coupling is left out, which can move the gradients at and beside Sn and Bi. In our tests it moved some heavy elements' by next to nothing, and Bi's in Bi₂Se₃ by over half."], "structure": {"cell": {"a": 4.77, "b": 25.308, "c": 4.542}, "sites": [["La", "4c", 0, 0.0623, 0.25], ["La", "4c", 0, 0.3175, 0.25], ["Sn", "4c", 0, 0.4571, 0.25], ["Bi", "4c", 0, 0.1884, 0.25]], "relaxed_in": "r²SCAN+rVV10", "starting_structure": "a calculated one from the Alexandria database"}, "values": {"sites": {"Sn": {"isomer_shift_mm_per_s": 2.0, "quadrupole_splitting_mm_per_s": 1.51, "Vzz_1e21_V_per_m2": -18.2, "asymmetry": 0.08, "Vzz_axis": "along a"}}}, "ground_state": {"method": "r²SCAN+rVV10", "program": "dft", "energy_above_hull_meV_per_atom": 26, "magnetic_order": "none"}, "notes_on_the_results": {"notes": ["By Löwdin's projections, Sn's valence shell holds 1.41 s and 2.94 p electrons, of which the p orbital along the axis of Vzz holds 1.12 electrons, and the two across it 0.91 each on average. These counts move charge from anions to cations, so they compare only between sites with like neighbours, and to about 0.03 electron. In our tests such counts followed large changes of a gradient, but not always those of about 10%. In a few test crystals an s electron was worth about +3.6 mm/s of shift, and a p electron −0.4."]}, "run_times": {"this_property": ["r²SCAN+rVV10 single point with electric field gradients, 2 runs (8 atoms): 16 s (1,440 k-points) and 19 s (704 k-points) on 16 vCPUs (AMD EPYC).", "r²SCAN+rVV10 single point (8 atoms, 324 k-points): 17 s on 16 vCPUs (AMD EPYC).", "Together these used 14 vCPU-minutes."]}}